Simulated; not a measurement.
{"formula": "Ca5Al5Bi", "space_group": "P-6m2", "property": "relaxed structure and formation energy", "method": {"name": "r²SCAN", "program": "dft", "known_error": "On alloys and other crystals with few anions or none in our tests, it missed measured formation enthalpies by 0.05 eV per atom and volumes by 1.5% on average. Its competing phases and elements may have used any of our builds. Put on one zero, their energies agreed within 0.13 meV per atom in nine of ten, but about one magnetic run in fifty ended in another state."}, "notes": ["A learned potential took the relaxation's first steps, and DFT finished it. No distortion of lower symmetry was looked for, except any that an order of spins or orbitals brings, so the crystal may be unstable against one.", "The values with spin–orbit coupling rest on a further run, with no atom moved. All the others leave it out.", "The hull is built from a list of measured and predicted phases of these elements, in the same method. Most of those were relaxed by a learned potential and then loosely by DFT, which in a few left the potential's cell as it was.", "Without spin–orbit coupling, which lowers free atoms of Tl, Pb, Bi and Po, the cohesive energy is too high.", "The states at the Fermi level are averaged over about 0.1 eV.", "A label such as Ca1 counts that element's sites, in the structure's order.", "The formation energy is relative to fcc Ca, fcc Al and rhombohedral Bi.", "Our list of phases has no other structure of this formula, so none was compared."], "values": {"formation_energy_eV_per_atom": -0.477, "energy_above_hull_meV_per_atom": 29, "cohesive_energy_eV_per_atom": 3.26, "band_gap_eV": 0.0, "states_at_fermi_level_per_eV_per_atom": 0.13, "unenhanced_sommerfeld_coefficient_mJ_per_K2_per_mol_of_atoms": 0.31, "density_g_per_cm3": 3.2, "volume_Å3_per_atom": 25.65, "magnetic_order": "none", "formation_energy_with_spin_orbit_eV_per_atom": -0.471, "band_gap_with_spin_orbit_eV": 0.0, "states_at_fermi_level_with_spin_orbit_per_eV_per_atom": 0.13, "dimensions_of_bonding": 3, "is_polar": false, "nearest_neighbours_Å": {"Al–Al": 2.7, "Ca–Al": 3.09, "Ca–Bi": 3.23}, "neighbours": {"Ca1": "2 Al at 3.09 Å, 3 Bi at 3.23 Å and 6 Ca at 3.88 Å", "Ca2": "9 Al (3 at 3.25 and 6 at 3.31 Å), 1 Bi at 3.44 Å and 4 Ca (3 at 3.47 and 1 at 3.56 Å)", "Ca3": "6 Al (3 at 3.36 and 3 at 3.43 Å), 7 Ca (3 at 3.47, 3 at 3.88 and 1 at 4.32 Å) and 3 Bi at 3.88 Å", "Al1": "3 Al at 2.70 Å and 7 Ca (1 at 3.09, 3 at 3.25 and 3 at 3.36 Å)", "Al2": "6 Al (2 at 2.70, 2 at 2.71 and 2 at 2.87 Å) and 6 Ca (4 at 3.31 and 2 at 3.43 Å) [icosahedron]", "Bi": "11 Ca (3 at 3.23, 2 at 3.44 and 6 at 3.88 Å)"}, "lowest_mixture_of_other_formulas": [{"formula": "Ca4Al5", "space_group": "P6_3/mmc", "share_of_atoms": 0.455, "formation_energy_eV_per_atom": -0.315, "structure_is_by_analogy": true}, {"formula": "CaAl2", "space_group": "Fd-3m", "share_of_atoms": 0.303, "formation_energy_eV_per_atom": -0.363, "structure_is_from": "the Materials Project"}, {"formula": "Ca5Bi3", "space_group": "Pnma", "share_of_atoms": 0.242, "formation_energy_eV_per_atom": -1.042, "structure_is_from": "the Materials Project"}], "energy_above_that_mixture_meV_per_atom": 29}, "structure": {"cell": {"a": 5.588, "c": 10.434}, "sites": [["Ca", "1a", 0, 0, 0], ["Ca", "2h", "1/3", "2/3", 0.3295], ["Ca", "2i", "2/3", "1/3", 0.2072], ["Al", "2g", 0, 0, 0.296], ["Al", "3k", 0.8286, 0.1714, 0.5], ["Bi", "1c", "1/3", "2/3", 0]], "relaxed_in": "r²SCAN", "before_relaxation": {"source": "a calculated one, made by putting other elements into a structure from the Materials Project or the Crystallography Open Database and relaxing it with the learned potential PET-OMat", "space_group": "P-6m2", "cell": {"a": 5.641, "c": 10.406}, "sites": [["Ca", "1a", 0, 0, 0], ["Ca", "2h", "1/3", "2/3", 0.3316], ["Ca", "2i", "2/3", "1/3", 0.2058], ["Al", "2g", 0, 0, 0.2966], ["Al", "3k", 0.8287, 0.1713, 0.5], ["Bi", "1c", "1/3", "2/3", 0]]}}, "notes_on_the_results": {"notes": ["No moments survive from a start with parallel spins.", "It has no gap, as the valence and conduction bands overlap, by at least 0.29 eV.", "With spin–orbit coupling it has no gap, as the valence and conduction bands overlap by at least 0.28 eV. Without it there is none, as they overlap by at least 0.29 eV. The two overlaps come from different k-points, so a change in them needn't all be the coupling's."]}, "run_times": {"relaxation_and_ground_state": ["r²SCAN single point, 4 runs (11 atoms): from 11 s (196 k-points, light settings) to 21 s (196 k-points, spin-polarised, light settings) on 4 vCPUs (AMD EPYC), summing to 65 s.", "r²SCAN relaxation (11 atoms, 196 k-points, 5 steps): 11 s on 16 vCPUs (AMD EPYC).", "r²SCAN single point with band energies, 2 runs (11 atoms, 196 k-points): 12 s (bands at 90 k-points) and 17 s (bands at 224 k-points) on 16 vCPUs (AMD EPYC).", "r²SCAN single point with band energies (11 atoms, 196 k-points, bands at 11 k-points): 27 s on 4 vCPUs (AMD EPYC).", "r²SCAN single point with density of states (11 atoms, 81 k-points, 648-point k-mesh for the density of states): 19 s on 4 vCPUs (AMD EPYC).", "r²SCAN+SOC single point with density of states (11 atoms, 81 k-points, 648-point k-mesh for the density of states): 22 s on 16 vCPUs (AMD EPYC).", "r²SCAN+SOC single point with band energies (11 atoms, 81 k-points, bands at 10 k-points): 12 s on 16 vCPUs (AMD EPYC).", "Together these used 27 vCPU-minutes."]}}